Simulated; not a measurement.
{"formula": "CaPtIn", "space_group": "P-62m", "property": "relaxed structure and formation energy", "method": {"name": "r²SCAN", "program": "our DFT code", "known_error": "On alloys and other crystals with few anions or none in our tests, it missed measured formation enthalpies by 0.05 eV per atom and volumes by 1.5% on average. Its competing phases and elements may have used any of our builds. Put on one zero, their energies agreed within 0.13 meV per atom in nine of ten, but about one magnetic run in fifty ended in another state."}, "notes": ["A learned potential took the relaxation's first steps, and DFT finished it. No distortion of lower symmetry was looked for, except any that an order of spins or orbitals brings, so the crystal may be unstable against one.", "The values with spin–orbit coupling rest on a further run, with no atom moved. All the others leave it out. In our tests on six compounds, our DFT code and VASP differed by 0.01 eV per atom on average in the coupling's effect on the formation energy.", "The hull is built from a list of measured and predicted phases of these elements, in the same method. Most of those were relaxed by a learned potential and then loosely by DFT, which in a few left the potential's cell as it was.", "In our tests the cohesive energies of 22 transition metals missed by 0.4 eV per atom on average, and a compound carries its elements' errors in proportion.", "The states at the Fermi level are averaged over about 0.1 eV.", "A label such as Pt1 counts that element's sites, in the structure's order.", "The formation energy is relative to fcc Ca, fcc Pt and tetragonal In."], "structure": {"cell": {"a": 7.477, "c": 4.137}, "sites": [["Ca", "3f", 0.408, 0, 0], ["Pt", "1a", 0, 0, 0], ["Pt", "2d", "1/3", "2/3", 0.5], ["In", "3g", 0.7448, 0, 0.5]], "relaxed_in": "r²SCAN", "before_relaxation": {"source": "a calculated one from the Alexandria database", "space_group": "P-62m", "cell": {"a": 7.608, "c": 4.066}, "sites": [["Ca", "3f", 0.4068, 0, 0], ["Pt", "1a", 0, 0, 0], ["Pt", "2d", "1/3", "2/3", 0.5], ["In", "3g", 0.7413, 0, 0.5]]}}, "values": {"formation_energy_eV_per_atom": -0.929, "energy_above_hull_meV_per_atom": 15, "cohesive_energy_eV_per_atom": 4.32, "band_gap_eV": 0.0, "states_at_fermi_level_per_eV_per_atom": 0.47, "unenhanced_sommerfeld_coefficient_mJ_per_K2_per_mol_of_atoms": 1.1, "density_g_per_cm3": 8.7, "volume_Å3_per_atom": 22.26, "magnetic_order": "none", "formation_energy_with_spin_orbit_eV_per_atom": -0.899, "band_gap_with_spin_orbit_eV": 0.0, "states_at_fermi_level_with_spin_orbit_per_eV_per_atom": 0.5, "dimensions_of_bonding": 3, "is_polar": false, "nearest_neighbours_Å": {"Pt–In": 2.81, "Ca–Pt": 3.05}, "neighbours": {"Ca": "5 Pt (1 at 3.05 and 4 at 3.07 Å) and 6 In (2 at 3.26 and 4 at 3.38 Å)", "Pt1": "6 In at 2.81 Å and 3 Ca at 3.05 Å", "Pt2": "3 In at 2.83 Å and 6 Ca at 3.07 Å", "In": "4 Pt (2 at 2.81 and 2 at 2.83 Å), 6 Ca (2 at 3.26 and 4 at 3.38 Å) and 2 In at 3.31 Å"}, "shortest_distances_of_other_pairs_Å": {"Ca–Ca": 3.92}, "lowest_mixture_of_other_formulas": [{"formula": "Ca2Pt2In", "space_group": "C2/c", "share_of_atoms": 0.556, "formation_energy_eV_per_atom": -0.988, "structure_is_from": "the Materials Project"}, {"formula": "CaPtIn2", "space_group": "Cmcm", "share_of_atoms": 0.444, "formation_energy_eV_per_atom": -0.824, "structure_is_from": "the Materials Project"}], "energy_above_that_mixture_meV_per_atom": -13}, "measured": ["Measured on CaInPt (Pnma): volume 22.16 Å³/atom (diffraction)."], "notes_on_the_results": {"notes": ["The crystal lies 15 meV per atom above another structure of this formula, a measured one (COD 1527282) in space group Pnma. That structure has a formation energy of −0.944 eV per atom and 22.4 Å³ per atom, and is listed with 12 atoms in its primitive cell. On its own mesh of k-points, that structure's gap is zero in r²SCAN.", "No lower state came from starting with parallel or opposed spins."]}, "run_times": {"relaxation_and_ground_state": ["The learned potential PET-MAD, first guess at the structure, which DFT may not use (9 atoms): 12 s on 4 vCPUs (AMD EPYC).", "Our DFT code, r²SCAN single point, 10 runs (9 atoms): from 11 s (225 k-points, light settings) to 24 s (588 k-points) on 4 vCPUs (AMD EPYC), summing to 2.9 min.", "Our DFT code, r²SCAN single point, 3 runs (18 atoms, spin-polarised, light settings): from 11 s (5×5×5 k-mesh) to 20 s (162 k-points) on 16 vCPUs (AMD EPYC), summing to 42 s.", "Our DFT code, r²SCAN relaxation (9 atoms, 225 k-points, 8 steps): 37 s on 4 vCPUs (AMD EPYC).", "Our DFT code, r²SCAN relaxation (9 atoms, 588 k-points, 4 steps): 16 s on 16 vCPUs (AMD EPYC).", "Our DFT code, r²SCAN single point with band energies (9 atoms, 270 k-points, bands at 120 k-points): 15 s on 16 vCPUs (AMD EPYC).", "Our DFT code, r²SCAN single point with density of states (9 atoms, 112 k-points, 896-point k-mesh for the density of states): 24 s on 4 vCPUs (AMD EPYC).", "Our DFT code, r²SCAN+SOC single point with density of states (9 atoms, 112 k-points, 896-point k-mesh for the density of states): 24 s on 16 vCPUs (AMD EPYC).", "Together these used 42 vCPU-minutes."]}}